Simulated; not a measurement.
{"material": "amorphous Sn₄₇Ge₃₀In₂₃ oxide", "family": "amorphous oxide semiconductors", "design": {"base": "Sn", "second": "Ge", "second_percent": 30, "third": "In", "third_percent": 23, "fourth": null, "fourth_percent": 0}, "nominal_atomic_percent": {"Ge": 10.4, "In": 7.97, "O": 65.34, "Sn": 16.29}, "method": "The learned potential PET-MAD-S 1.6 cooled 6 melts of about 100 atoms (starting temperature 3500 to 4000 K) at 78 to 87 K/ps, with its pressure corrected to DFT's, to 45% of their starting temperature, and then to 300 K in a few ps. r²SCAN+rVV10 then relaxed each glass's atoms and volume at 0 K. Springs kept the hot anions from pairing. So fast a quench leaves more disorder than a real glass has, and the composition may really crystallise or unmix. VASP then calculated the cells in r²SCAN+rVV10 at one k-point, without spin. A cell counts as relaxed if no force is over 0.15 eV/Å. A learned potential proposes how the ions follow a strain or a field, and directions in which it slides are pinned. That can leave one cell's modulus a fifth too high. The moduli are Voigt's averages, an upper bound. Neighbours are counted within 1.32 times the cation's usual distance to its three nearest anions, and their means are over the cations. The mean bond length averages each kind of bond's median. The formation energy is from the elements' crystals and molecules, whose runs had their own cutoff and k-meshes, with no correction. The electrons' responses are plain r²SCAN's. ε∞ is from our DFT code, by perturbation theory on a 3×3×3 mesh, with the cells as VASP had relaxed them. The ions' part of κ is VASP's, with Born charges from a finite field at one k-point. The spectrum is VASP's, of independent electrons on a 3×3×3 mesh, with the empty bands raised by HSE06's shift. Tauc's line is fitted where α is 30,000 to 200,000 per cm, and no gap is given where it ends well below the cells' lowest transitions. The index is at 633 nm, from our DFT code's ε∞, with that spectrum's dispersion.", "check_against_measurements": {"summary": "Against measurements on dense films and bulk glasses of oxides and oxynitrides, this method's mean error, and its root-mean-square error in a change, were: density 1% low and 5% (45 cases); Young's modulus 18% low and 21% (29 cases); index 1% high and 3% (34 cases); dielectric constant κ 3% low and 37% (76 cases); Tauc gap 13% low and 23% (31 cases, and 1 with no value). Over amorphous materials of all sorts, they were 1% high and 2% for 50 bond lengths, and 1% high and 13% for 53 coordination numbers. No formation energy or thermal conductivity was compared. Those cases had ε∞ from VASP's finite field at one k-point, so the index and κ with our DFT code's ε∞ haven't been compared with measurements.", "properties": {"density": {"bar": "met", "least_change_taken_as_resolved": "12%"}, "Young's modulus": {"bar": "missed, with an error in a change of 21% (23% among films), against a bar of 11% and 64% for predicting no change", "least_change_taken_as_resolved": "26%"}, "refractive index": {"bar": "missed, with an error in a change of 4.1% among films, against a bar of 3.5% and 19% for predicting no change", "least_change_taken_as_resolved": "7%"}, "dielectric constant κ": {"bar": "missed, with an error in a change of 37% (45% among films), against a bar of 15% and 90% for predicting no change", "least_change_taken_as_resolved": "57%"}, "mean bond length": {"bar": "missed, with an error in a change of 2.7% among films, against a bar of 2% and 22% for predicting no change", "least_change_taken_as_resolved": "4%"}, "mean coordination number": {"bar": "missed, with an error in a change of 13% (15% among films), against a bar of 10% and 69% for predicting no change", "least_change_taken_as_resolved": "17%"}}}, "density_g_per_cm3": {"mean": 6.055, "standard_error": 0.077, "cells": 6}, "youngs_modulus_gpa": {"mean": 100.002, "standard_error": 4.463, "cells": 6}, "refractive_index": {"mean": 2.048, "standard_error": 0.021, "cells": 4}, "static_dielectric_constant": {"mean": 13.643, "standard_error": 0.734, "cells": 4}, "tauc_gap_ev": {"mean": 2.562, "standard_error": 0.053, "cells": 4}, "mean_coordination": {"mean": 5.411, "standard_error": 0.063, "cells": 6}, "mean_bond_length_angstrom": {"mean": 2.023, "standard_error": 0.006, "cells": 6}, "formation_energy_ev_per_atom": {"mean": -1.745, "standard_error": 0.006, "cells": 6}, "reuss_lower_bound_on_youngs_modulus_gpa": 83.53, "neighbours": {"Ge": {"O": {"number": 4.532, "median_distance_angstrom": 1.798}}, "In": {"O": {"number": 5.854, "median_distance_angstrom": 2.177}}, "O": {"Ge": {"number": 0.721, "median_distance_angstrom": 1.798}, "In": {"number": 0.721, "median_distance_angstrom": 2.177}, "Sn": {"number": 1.431, "median_distance_angstrom": 2.058}}, "Sn": {"O": {"number": 5.753, "median_distance_angstrom": 2.058}}}, "spectrum": {"note": "Near and below the gap it includes the defect states that so fast a quench leaves.", "photon_energy_ev": [1.6, 2.1, 2.6, 3.1, 3.6, 4.1, 4.6, 5.1, 5.6], "epsilon_2": [0.0, 0.0, 0.041, 0.164, 0.385, 0.758, 0.984, 1.303, 1.47]}, "notes_on_the_results": {"remarks": ["HSE06's highest filled and lowest empty levels at Γ, which may be a defect's, lie 2.24, 2.44, 2.57, 2.78 eV apart in the cells. It puts the six levels on each side of the gap 1.16 eV further apart, on average, than r²SCAN does.", "Tauc's line is fitted to the cells' mean r²SCAN spectrum of independent electrons, raised by that much, where α is 30,000 to 200,000 cm⁻¹. α first reaches 10,000 cm⁻¹ at 3.05 eV and 100,000 cm⁻¹ at 4.55 eV.", "The cells' own indices are 2.064, 2.099, 2.025, 2.002, and those cells' mean density is 6.051 g/cm³."]}, "run_times": ["r²SCAN response to a field in our DFT code, 4 runs (98 to 101 atoms): 26 to 32 s each on one H100."]}